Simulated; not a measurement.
{"formula": "AcNpN2I", "space_group": "P2_1/m", "property": "electric field gradients and quadrupole couplings", "method": {"name": "r²SCAN+rVV10", "program": "dft", "known_error": "In our tests on 74 crystals, none a known magnet or with a U, 83 quadrupole couplings lay typically 10% from the measured ones, but small ones can be far off, and in four salts with nearly degenerate d orbitals Fe's Mössbauer splittings were mostly 1.6 to 3 times too large."}, "notes": ["The gradients are for atoms at rest. Vzz is the tensor's principal value of largest size. A coupling is the size of eQVzz/h, for the isotope's tabulated quadrupole moment Q (Stone, IAEA, INDC(NDS)-0833, 2021). A site's number counts its element's sites in the structure's order.", "Spin–orbit coupling is left out, which can move the gradients at and beside Np and I. In our tests it moved some heavy elements' by next to nothing, and Bi's in Bi₂Se₃ by over half.", "We haven't compared a gradient at Ac with measurement, so the known error doesn't cover it.", "The gradients are those of the magnetic state, whose order, uneven filling of the orbitals or slight distortion can give a site a gradient or an asymmetry that the structure's symmetry forbids. Where it makes a site's atoms differ, the largest is given. An NQR line leaves out the hyperfine field of that order, which would split it.", "The remaining notes are on the crystal's structure and ground state.", "A partly filled 5f shell has several states in r²SCAN, and a calculation can end in one that is up to 0.1 eV per atom above the lowest, with another gap and another ranking of the magnetic orders.", "The ground state's moments on neptunium are the spins alone, without the orbital moments that spin–orbit coupling brings. The real moments on neptunium, and their order, may be quite different, or they may vanish.", "r²SCAN puts the filled 5f levels of neptunium too high and the empty ones too low, so the real gap may be much wider than r²SCAN's, as it was by 1.5 to 2 eV in our tests of three dioxides.", "With spin–orbit coupling a gap in r²SCAN+rVV10 is usually too narrow, so it needn't be nearer the real one than the gap without.", "r²SCAN+rVV10 can choose the wrong magnetic order, or give one to a crystal that really has none."], "caution": "Some of these results are doubtful; see the notes after them.", "structure": {"cell": {"a": 7.577, "b": 4.225, "c": 8.218, "beta": 106.36}, "sites": [["Ac", "2e", 0.1735, 0.25, 0.4237], ["Np", "2e", 0.1291, 0.25, 0.9072], ["N", "2e", 0.9906, 0.25, 0.1076], ["N", "2e", 0.9993, 0.25, 0.642], ["I", "2e", 0.5444, 0.25, 0.2341]], "relaxed_in": "r²SCAN+rVV10", "starting_structure": "a calculated one from the Alexandria database"}, "values": {"sites": {"Ac": {"Vzz_1e21_V_per_m2": 22.2, "asymmetry": 0.33}, "Np": {"Vzz_1e21_V_per_m2": null}, "N1": {"Vzz_1e21_V_per_m2": 1.85, "asymmetry": 0.01, "isotope": "14N", "quadrupole_coupling_size_MHz": 0.916, "highest_NQR_line_MHz": 0.689}, "N2": {"Vzz_1e21_V_per_m2": 1.47, "asymmetry": 0.86, "isotope": "14N", "quadrupole_coupling_size_MHz": 0.725, "highest_NQR_line_MHz": 0.7}, "I": {"Vzz_1e21_V_per_m2": -7.13, "asymmetry": 0.76, "Vzz_axis": "along b", "isotope": "127I", "quadrupole_coupling_size_MHz": 119, "highest_NQR_line_MHz": 32.6}}}, "ground_state": {"method": "r²SCAN+rVV10", "program": "dft", "energy_above_hull_meV_per_atom": 3, "magnetic_order": "antiferromagnetic"}, "notes_on_the_results": {"notes": ["In 10²¹ V/m², Vzz comes out as +44.7 (asymmetry 0.06) at Np. That isn't given as a value, since the f shell may be partly filled, and this calculation can't be relied on for which of its orbitals are filled.", "By Löwdin's projections, I's p orbital along the axis of Vzz holds 1.79 electrons, and the two across it 1.73 each on average. These counts move charge from anions to cations, so they compare only between sites with like neighbours, and to about 0.03 electron. In our tests an imbalance of under 0.2 electron followed the gradient poorly.", "Where the asymmetry is near 1, Vzz's sign and axis say little."]}, "run_times": {"this_property": ["r²SCAN+rVV10 single point with electric field gradients (20 atoms, 96 k-points, spin-polarised): 2.6 min on 16 vCPUs (Intel Xeon).", "r²SCAN+rVV10 single point (20 atoms, 96 k-points, spin-polarised): 2.4 min on 16 vCPUs (Intel Xeon).", "Together these used 80 vCPU-minutes."]}}